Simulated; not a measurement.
{"formula": "CaGa4O7", "space_group": "Pmn2_1", "property": "lattice thermal conductivity", "of": {"temperature_K": 300}, "method": {"name": "the phonons' Boltzmann equation by relaxation times, with three-phonon and isotope scattering, and wave-like tunnelling between branches, on forces from r²SCAN", "program": "The DFT code and phono3py 4.13, with our own scripts for the force constants", "known_error": "In our tests near 300 K, some in PBEsol, crystals that were too anharmonic for this method or had imaginary modes came out at 0.3 to 4 times the measured value."}, "notes": ["The crystal is taken as perfectly ordered, and any mixing of its elements on one kind of site, as in a solid solution, would usually lower the conductivity, and greatly if their masses differ widely.", "An element's sites are numbered in the order in which the structure lists them.", "Wavevectors q are in the reciprocal axes of the conventional cell.", "The remaining notes are on the crystal's structure and ground state.", "The gap in r²SCAN is typically 20 to 30% too narrow, by our tests."], "caution": "Some of these results are doubtful; see the notes after them.", "structure": {"cell": {"a": 13.138, "b": 5.233, "c": 4.945}, "sites": [["Ca", "2a", 0, 0.057, 0], ["Ga", "4b", 0.1176, 0.6608, 0.462], ["Ga", "4b", 0.2483, 0.1752, 0.4467], ["O", "2a", 0, 0.802, 0.3426], ["O", "4b", 0.124, 0.7597, 0.8193], ["O", "4b", 0.129, 0.3279, 0.3617], ["O", "4b", 0.23, 0.8387, 0.3195]], "relaxed_in": "r²SCAN", "starting_structure": "a calculated one from the Alexandria database"}, "values": {"conductivity_W_per_m_K": null}, "ground_state": {"method": "r²SCAN", "program": "dft", "energy_above_hull_meV_per_atom": 109, "magnetic_order": "none"}, "notes_on_the_results": {"notes": ["The conductivity isn't settled, since the fitted force constants give imaginary phonons, among them a long sound wave of 8i cm⁻¹ at q = (0, 0, 1/7) (in the Brillouin zone of Pmn2_1), moving the atoms mostly along b, with 57% of its kinetic energy on Ga (30% on Ga1 and 27% on Ga2), 24% on O and 19% on Ca, which may be the fit's error or a real instability.", "With the imaginary modes simply left out, phono3py gives 0.94 W/(m K) at 300 K, as a mean over directions, with principal values from 0.90 to 0.96. That is by relaxation times and tunnelling, and without four-phonon scattering. It may be far off, and counts as no value. In our test in DFT, five real crystals with modes of up to 110i cm⁻¹ came out at 0.3 to 1.9 times their measured conductivities.", "A separate calculation of its harmonic spectrum, by frozen waves, found no imaginary mode at its own wavevectors.", "The remaining notes are on the crystal's structure and ground state.", "The crystal lies 109 meV per atom above another structure of this formula, a measured one (COD 2002230) in space group C2/c."]}, "run_times": {"this_property": ["Drawing of randomly displaced supercells: 2 s on 4 vCPUs (Intel Xeon).", "r²SCAN single point, 72 runs: from 6 s (72 atoms, 4 k-points) to 37 s (120 atoms, 2×2×2 k-mesh) on 16 vCPUs (AMD EPYC), summing to 16 min.", "r²SCAN single point, 2 runs (72 atoms, 3 k-points): 17 to 18 s each on 4 vCPUs (AMD EPYC).", "r²SCAN DFPT permittivity and Born charges with their ground state (24 atoms, 32 k-points, further k-points of its own for the field's response): 32 s on 16 vCPUs (AMD EPYC).", "phono3py, harmonic phonons, after a fit of force constants to given forces (24 atoms, 243 q-points): 3.4 min on 16 vCPUs (AMD EPYC).", "phono3py, phonon Boltzmann transport by relaxation times with three-phonon scattering, after a fit of force constants to given forces (24 atoms, 243 q-points): 5.0 min on 16 vCPUs (AMD EPYC).", "Together these used 6.7 vCPU-hours."]}}